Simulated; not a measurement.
{"formula": "PbHoInBr6", "space_group": "P-31c", "property": "refractive index and optical absorption", "method": {"name": "r²SCAN+rVV10 by independent particles, moved to HSE06's gap, without excitons, local fields, phonons or spin–orbit coupling", "program": "our DFT code", "known_error": "We have no test with 4f electrons held in the core, and in our tests on 54 other crystals with direct gaps over 1.2 eV, it missed the refractive index measured below the gap by 3% on average."}, "notes": ["If p, d or f levels of Pb form a band edge, spin–orbit coupling mixes them, which can shrink the spread between polarisations. The 4f electrons of Ho are held in the core, so every transition from or to them is missing, and the real crystal can absorb light below these onsets.", "The onsets share the error of HSE06's gap. In our tests on ten halides of Tl or Pb, HSE06 without spin–orbit coupling missed the measured gap by 0.3 eV on average, either way.", "In our tests on five halides of Tl or Pb, HSE06's gap with the coupling was 0.4 to 1.0 eV narrower than the measured one.", "The remaining notes are on the crystal's structure and ground state.", "Ho is calculated as trivalent, with its 4f electrons held in the core, so their moment and levels are left out. Its PAW file is pslibrary's, regenerated with an added f projector that was set by agreement with VASP.", "The gap in r²SCAN+rVV10 is usually too narrow, but the 4f levels that are left out, above all Pr's and Tb's, can really lie inside a wide gap, and make the real one narrower still.", "With spin–orbit coupling a gap in r²SCAN+rVV10 is usually too narrow, so it needn't be nearer the real one than the gap without.", "The ground state's values with spin–orbit coupling are our DFT code's without it, plus the changes that VASP finds in r²SCAN, since our DFT code can't add it with our PAW files that hold 4f electrons in the core."], "caution": "Some of these results are doubtful; see the notes after them.", "values": {"refractive_index_at_long_wavelengths": 2.05, "electronic_permittivity": 4.19, "refractive_index_at_589_nm": 2.14, "refractive_index_at_589_nm_by_polarisation": {"across c": 2.16, "along c": 2.11}, "birefringence_at_long_wavelengths": 0.047, "birefringence_at_589_nm": 0.052, "abbe_number": 15, "onset_of_direct_absorption_at_1_per_μm_eV": 3.84, "onset_above_band_gap_eV": 0.05, "onset_of_direct_absorption_at_10_per_μm_eV": 4.05, "direct_absorption_at_589_nm_per_μm": 0, "efficiency_of_an_ideal_solar_cell_0.5_μm_thick_by_direct_absorption_percent": 0.2}, "structure": {"cell": {"a": 7.524, "c": 13.342}, "sites": [["Pb", "2c", "1/3", "2/3", 0.25], ["Ho", "2d", "2/3", "1/3", 0.25], ["In", "2b", 0, 0, 0], ["Br", "12i", 0.024, 0.3772, 0.6281]], "relaxed_in": "r²SCAN+rVV10", "starting_structure": "a calculated one from the Alexandria database"}, "ground_state": {"method": "r²SCAN+rVV10", "program": "our DFT code", "energy_above_hull_meV_per_atom": 33, "magnetic_order_without_4f_moments": "none"}, "notes_on_the_results": {"notes": ["Every transition is moved up by 0.45 eV, which makes the least direct gap 3.78 eV, as in HSE06. That is also its band gap.", "The transition across r²SCAN+rVV10's least direct gap, at Γ, is allowed: its Kane energy 2|p|²/m is 1.28 eV, as a mean over polarisations (0.00 across c and 3.8 along c).", "Some polarisation reaches 1 per μm at 3.79 eV, and at 3.98 eV all of them do, a spread of 0.19 eV. By axis, it is first reached at 3.98 eV across c and 3.79 eV along c.", "Up to 11 eV, the mean ε₂, smoothed by 0.1 eV, has peaks of 5.1 at 4.3 eV, 6.0 at 5.3 eV, 8.0 at 5.9 eV and 3.1 at 9.9 eV.", "Spin–orbit coupling, which is left out, narrows the least direct gap by an estimated 0.62 eV, and may move the onsets by as much. A solar cell's efficiency could be far from this one.", "The remaining notes are on the crystal's structure and ground state.", "The ground state's band edges weren't searched for again with spin–orbit coupling, so its gap with that may be too wide."]}, "run_times": {"this_property": ["Our DFT code, HSE06 single point with band energies (18 atoms, 12 k-points, bands at 5 k-points): 5.5 min on 16 vCPUs (Intel Xeon).", "Our DFT code, r²SCAN+rVV10 single point with independent-particle optics (18 atoms, 48 k-points, 201 bands, k·p interpolation between the k-points): 3.0 min on 4 vCPUs (Intel Xeon).", "Our DFT code, r²SCAN+rVV10 single point with independent-particle optics (18 atoms, 48 k-points, 1 k-point for the optics, 54 empty bands): 87 s on 4 vCPUs (Intel Xeon).", "Together these used 1.8 vCPU-hours."]}}